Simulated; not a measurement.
{"formula": "C10H20O2", "space_group": "P2_1", "property": "effective masses", "method": {"name": "r²SCAN+rVV10 without spin–orbit coupling or phonons, as the bare bands' conductivity masses, averaged over each edge's carriers at 300 K", "program": "The DFT code and BoltzTraP2 26.3.1"}, "notes": ["A carrier's mass is the harmonic mean over directions.", "The distance to the next band is the least at one k-point, among the states within 0.1 eV of the edge.", "Values are capped at 50 mₑ. A heavier mass is only rough, and the interpolation's noise can make it far too light.", "Coordinates of k are in the reciprocal axes of the conventional cell.", "The remaining notes are on the crystal's structure and ground state.", "In a crystal of molecules, the gap in r²SCAN+rVV10 was typically 35 to 45% narrower than by G₀W₀ in our tests."], "structure": {"cell": {"a": 8.284, "b": 6.473, "c": 9.412, "beta": 107.88}, "sites": [["C", "2a", -0.0076, -0.0008, 0.2245], ["C", "2a", 0.1143, 0.2138, 0.4527], ["C", "2a", 0.1562, 0.0764, 0.3369], ["C", "2a", 0.2509, 0.4103, 0.2362], ["C", "2a", 0.2762, 0.178, 0.2598], ["C", "2a", 0.3273, 0.0487, 0.8386], ["C", "2a", 0.3699, 0.5, 0.1569], ["C", "2a", 0.4155, 0.727, 0.7303], ["C", "2a", 0.4442, 0.9586, 0.7577], ["C", "2a", 0.4626, 0.1345, 0.3452], ["H", "2a", 0.017, 0.3862, 0.9764], ["H", "2a", 0.0765, 0.6277, 0.8429], ["H", "2a", 0.0455, 0.1269, 0.5152], ["H", "2a", 0.0347, 0.3432, 0.3982], ["H", "2a", 0.089, 0.4313, 0.7153], ["H", "2a", 0.0576, 0.6004, 0.1522], ["H", "2a", 0.2214, 0.9375, 0.3942], ["H", "2a", 0.1939, 0.0216, 0.7777], ["H", "2a", 0.2282, 0.2768, 0.5334], ["H", "2a", 0.2492, 0.1075, 0.1487], ["H", "2a", 0.2777, 0.4862, 0.3457], ["H", "2a", 0.284, 0.6987, 0.6625], ["H", "2a", 0.3461, 0.2153, 0.8548], ["H", "2a", 0.3521, 0.9774, 0.9488], ["H", "2a", 0.3389, 0.4305, 0.0453], ["H", "2a", 0.3465, 0.6665, 0.1412], ["H", "2a", 0.4164, 0.0337, 0.6481], ["H", "2a", 0.4326, 0.6499, 0.8379], ["H", "2a", 0.4811, 0.967, 0.3575], ["H", "2a", 0.4918, 0.1972, 0.4588], ["O", "2a", 0.0284, 0.8456, 0.1302], ["O", "2a", 0.0776, 0.4489, 0.1531]], "relaxed_in": "r²SCAN+rVV10", "starting_structure": "a measured one from the Crystallography Open Database"}, "values": {"electron_mass_mₑ": 3.7, "electron_masses_by_direction_mₑ": {"at 8° from the normal to the bc plane": 2.7, "along b": 3.5, "at 8° from c": 6.3}, "electron_density_of_states_mass_mₑ": 7.1, "effective_density_of_conduction_states_at_300_K_per_cm3": 4.7e+20, "conduction_bottom_at": "near k = (0, 0.39, 0.5)", "distance_to_the_next_conduction_band_eV": 0.0, "hole_mass_mₑ": 5.8, "hole_masses_by_direction_mₑ": {"along a": 2.0, "along b": 42, "normal to the ab plane": "over 50"}, "hole_density_of_states_mass_mₑ": 14, "effective_density_of_valence_states_at_300_K_per_cm3": 1.3e+21, "valence_top_at": "near k = (0, 0.39, 0.02)", "distance_to_the_next_valence_band_eV": 0.0}, "ground_state": {"method": "r²SCAN+rVV10", "program": "dft", "energy_above_hull_meV_per_atom": 76, "magnetic_order": "none"}, "notes_on_the_results": {"notes": ["The valence band comes within 0.02 eV of its top at a point near k = (0, 0.39, 0.5) too.", "Holes, whose edge lies at a point near k = (0, 0.39, 0.02): 2.05 mₑ along a, 41.5 along b and 190 normal to the ab plane, with a harmonic mean of 5.79. Their band comes within 0.02 eV of that edge at a point near k = (0, 0.39, 0.5), where the gap counts as direct. Their density-of-states mass, with all bands and valleys, is 14.1 mₑ. At the edge's own wavevector, the next band lies 0.02 eV lower. Among the states within 0.1 eV of the edge, that vertical distance falls to zero.", "The remaining notes are on the crystal's structure and ground state.", "Its volume ends 8% smaller than in the measured structure from which it began. The calculation leaves out thermal and zero-point expansion."], "on_the_method": {"known_error": "We have no test on crystals of molecules or on bands as narrow as its electrons' and holes', whose masses depend strongly on the functional, and whose real carriers often hop as small polarons."}}, "run_times": {"this_property": ["r²SCAN+rVV10 single point with band energies, 7 runs (64 atoms, 24 k-points): from 17 s (bands at 2 k-points) to 1.7 min (bands at 320 k-points) on 16 vCPUs, summing to 6.7 min.", "BoltzTraP2, band interpolation and Boltzmann transport (64 atoms, 6 bands, 781 irreducible k-points): 27 s on 4 vCPUs (AMD EPYC).", "Together these used 1.8 vCPU-hours."]}}